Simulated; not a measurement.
{"formula": "TaRhGe", "space_group": "Pnma", "property": "vacancy", "of": {"defect": "Ge vacancy", "charge": 0}, "method": {"name": "r²SCAN supercell, relaxed in a fixed cell", "program": "dft", "known_error": "In 25 pure metals the vacancy's energy was 0.3 eV from the measured one on average and up to 1.1 eV off; no alloy or metallic compound was checked, and of magnetic compounds only two oxides, whose O vacancies were 0.3 and 0.9 eV too high."}, "notes": ["It is in a supercell of 48 atoms that repeats every 9.8 Å.", "In the compound the chemical potential of Ge is at most its element's, and wherever it is lower, the vacancy costs less by as much.", "The values leave out spin–orbit coupling.", "The remaining notes are on the crystal's structure and ground state.", "A real form can lie above another if it is made at high pressure or temperature. DFT can also misrank two forms, as r²SCAN puts rutile above anatase, and hcp Co above bcc."], "structure": {"cell": {"a": 6.432, "b": 3.827, "c": 7.426}, "sites": [["Ta", "4c", 0.0279, 0.25, 0.1777], ["Rh", "4c", 0.1436, 0.25, 0.5632], ["Ge", "4c", 0.26, 0.25, 0.8759]], "relaxed_in": "r²SCAN", "starting_structure": "a calculated one from the Materials Project"}, "values": {"formation_energy_with_its_atom_put_in_its_element_eV": 2.94, "the_same_with_no_atom_moved_eV": 3.95, "element_as": "Ge (space group Fd-3m)", "change_of_net_moment_muB": 0.0}, "ground_state": {"method": "r²SCAN", "program": "dft", "energy_above_hull_meV_per_atom": 27, "magnetic_order": "none"}, "notes_on_the_results": {"notes": ["Relaxing moves the nearest atoms: 4 Rh by between 0.29 Å inwards and 0.01 Å outwards; 5 Ta by 0.07 to 0.26 Å inwards. The distances that shorten by 0.4 Å or more, to under 3.6 Å, are 1 Ta–Ta from 3.83 to 3.30 Å and 1 Rh–Rh from 3.83 to 3.26 Å.", "A learned potential (PET-OMat) gave DFT its first guess, and found no other low minimum by pushing the atoms around this vacancy. From the undistorted crystal, DFT reached the same energy.", "The remaining notes are on the crystal's structure and ground state.", "The crystal lies 27 meV per atom above another structure of this formula, one built by analogy with a form of TaRhSn, in space group F-43m."]}, "run_times": {"this_property": ["The learned potential PET-OMat, relaxations of a supercell with a vacancy (47 atoms, 1 defect position): 40 s on 16 vCPUs (AMD EPYC).", "r²SCAN relaxation in a fixed cell, 3 runs (3×3×3 k-mesh): from 70 s (47 atoms, 7 steps) to 79 s (48 atoms, 5 steps) on 16 vCPUs (Intel Xeon), summing to 3.8 min.", "r²SCAN single point, 7 runs: from 11 s (12 atoms, 864 k-points) to 5.6 min (47 atoms, 6×6×6 k-mesh) on 16 vCPUs, summing to 14 min.", "r²SCAN single point (12 atoms, 108 k-points): 12 s on 4 vCPUs (Intel Xeon).", "Together these used 4.9 vCPU-hours.", "Its runs, timed or not, include those on the perfect crystal, but not any shared ones behind its element's energy."]}}